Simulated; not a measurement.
{"formula": "NaBa2ReO6", "space_group": "Fm-3m", "property": "infrared spectrum", "method": {"name": "r²SCAN, from the harmonic vibrations at Γ and the Born charges", "program": "dft", "known_error": "In our tests of r²SCAN on 200 measured infrared and Raman lines of 41 crystals, half of the frequencies were within 1.6% and nine in ten within 7%, soft ones worst, but no intensity was compared with a measurement."}, "notes": ["By symmetry, the optical modes are A1g + Eg + 2T2g, seen in Raman spectra alone; 4T1u, seen in infrared spectra alone; and T1g + T2u, seen in neither.", "Only a few kinds of bond are examined in naming a mode's motion, so it may also stretch others.", "The lines are at their harmonic, transverse frequencies, and a negative one is imaginary. Stability away from Γ wasn't calculated. Intensities are areas, averaged over directions and for a mole of the formula as it's written. A relative one has the largest as 100, and is null where symmetry forbids the line. Only the main shares of the kinetic energy are given.", "The values leave out spin–orbit coupling.", "The remaining notes are on the crystal's structure and ground state.", "The gap in r²SCAN is typically 20 to 30% too narrow, by our tests."], "caution": "Some of these results are doubtful; see the notes after them.", "values": {"infrared_active_lines": 4, "strongest_line_cm-1": null, "as_calculated_for_the_unstable_structure": {"strongest_line_cm-1": 659, "its_intensity_km_per_mol": 3219, "total_intensity_km_per_mol": 7643, "highest_polar_longitudinal_frequency_cm-1": 749, "lines": [{"frequency_cm-1": -54, "symmetry": "T1g", "relative_intensity": null, "raman_active": false, "kinetic_energy": "O 100%", "motion": "turns ReO₆ groups"}, {"frequency_cm-1": 97, "symmetry": "T1u", "relative_intensity": 29, "raman_active": false, "kinetic_energy": "Ba 52%, Re 26%, O 21%"}, {"frequency_cm-1": 97, "symmetry": "T2g", "relative_intensity": null, "raman_active": true, "kinetic_energy": "Ba 100%"}, {"frequency_cm-1": 186, "symmetry": "T2u", "relative_intensity": null, "raman_active": false, "kinetic_energy": "O 100%", "motion": "bends ReO₆ groups"}, {"frequency_cm-1": 266, "symmetry": "T1u", "relative_intensity": 30, "raman_active": false, "kinetic_energy": "Na 88%"}, {"frequency_cm-1": 312, "symmetry": "T1u", "relative_intensity": 78, "raman_active": false, "kinetic_energy": "O 57%, Re 36%", "motion": "bends ReO₆ groups"}, {"frequency_cm-1": 441, "symmetry": "T2g", "relative_intensity": null, "raman_active": true, "kinetic_energy": "O 100%", "motion": "bends ReO₆ groups"}, {"frequency_cm-1": 619, "symmetry": "Eg", "relative_intensity": null, "raman_active": true, "kinetic_energy": "O 100%", "motion": "stretches Re–O antisymmetrically"}, {"frequency_cm-1": 659, "symmetry": "T1u", "relative_intensity": 100, "raman_active": false, "kinetic_energy": "O 94%", "motion": "stretches Re–O antisymmetrically"}, {"frequency_cm-1": 837, "symmetry": "A1g", "relative_intensity": null, "raman_active": true, "kinetic_energy": "O 100%", "motion": "stretches Re–O symmetrically"}]}}, "structure": {"cell": {"a": 8.296}, "sites": [["Na", "4a", 0, 0, 0], ["Ba", "8c", 0.25, 0.25, 0.25], ["Re", "4b", 0.5, 0.5, 0.5], ["O", "24e", 0.274, 0, 0]], "relaxed_in": "r²SCAN", "starting_structure": "a measured one from the Crystallography Open Database"}, "ground_state": {"method": "r²SCAN", "program": "dft", "energy_above_hull_meV_per_atom": 0, "magnetic_order": "none"}, "notes_on_the_results": {"notes": ["No line or strength counts as a value, since the structure is unstable.", "The Born charges, as means over directions and each element's atoms, are 1.42 for Na, 2.78 for Ba, 6.71 for Re and −2.28 for O. A line's dipole needn't follow from the mean Born charges, since their principal values run from −3.36 to −1.74 for O. A flat surface's strongest phonon polariton, at which the permittivity is −1, lies at 728 cm⁻¹.", "An imaginary frequency means that in r²SCAN the crystal would distort along that vibration. Moving the atoms along the vibration at 54i cm⁻¹ would lower the space group to I4/m, R-3 or C2/m, or further, depending on how its components are combined."]}, "run_times": {"this_property": ["r²SCAN DFPT Γ-point phonons, permittivity and Born charges with their ground state (10 atoms, 5×5×5 k-mesh, further k-points of its own for the field's response): 21 s on 16 vCPUs (Intel Xeon)."]}}